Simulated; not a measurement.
{"formula": "Ca(H2SO4)2(HSO4)2", "space_group": "P-1", "property": "Bader charges", "method": {"name": "r²SCAN+rVV10, with Bader's analysis of the density", "program": "our DFT code", "known_error": "In our tests on over 100 crystals, our DFT code's and VASP's mean charges of an element differed by 0.01 e in the median, and by about 0.3 e at most, in perchlorates, where our DFT code's match a calculation with all the electrons."}, "notes": ["Sites are numbered by element in the order of the structure's list, and are given only where an element's atoms differ by 0.05 e or more.", "A Bader charge is not an oxidation state: in a salt it's usually smaller, and in an alloy it also counts how the atoms share the space.", "Our own script averages the atoms' charges, and gives any maximum of the density on a bond between two like atoms of a non-metal or metalloid to those atoms.", "The remaining notes are on the crystal's structure and ground state.", "The gap in r²SCAN+rVV10 is typically 20 to 30% too narrow, by our tests."], "caution": "The crystal's structure or ground state is in some doubt; see the notes after the results.", "structure": {"cell": {"a": 5.262, "b": 7.854, "c": 8.13, "alpha": 88.18, "beta": 73.66, "gamma": 78.32}, "sites": [["Ca", "1a", 0, 0, 0], ["H", "2i", 0.2522, 0.0333, 0.4141], ["H", "2i", 0.2896, 0.4723, 0.6553], ["H", "2i", 0.3273, 0.5304, 0.1911], ["S", "2i", 0.0806, 0.3398, 0.26], ["S", "2i", 0.4697, 0.8205, 0.2481], ["O", "2i", 0.0325, 0.754, 0.8418], ["O", "2i", 0.1468, 0.5452, 0.6054], ["O", "2i", 0.2266, 0.464, 0.1349], ["O", "2i", 0.2594, 0.2406, 0.3489], ["O", "2i", 0.2732, 0.1276, 0.7744], ["O", "2i", 0.3482, 0.8738, 0.1101], ["O", "2i", 0.273, 0.9045, 0.4202], ["O", "2i", 0.4896, 0.6325, 0.2758]], "relaxed_in": "r²SCAN+rVV10", "starting_structure": "a calculated one from the Materials Project"}, "values": {"mean_charges_e": {"Ca": 1.71, "H": 0.67, "S": 4.08, "O": -1.38}, "charges_of_unlike_sites_e": {"O1": -1.42, "O2": -1.34, "O3": -1.33, "O4": -1.39, "O5": -1.42, "O6": -1.43, "O7": -1.31, "O8": -1.4}, "mean_basin_volumes_Å3": {"Ca": 12.0, "H": 1.4, "S": 3.5, "O": 17.5}}, "ground_state": {"method": "r²SCAN+rVV10", "program": "our DFT code", "energy_above_hull_meV_per_atom": 4, "magnetic_order": "none"}, "notes_on_the_results": {"notes": ["The remaining notes are on the crystal's structure and ground state.", "Learned potentials relaxed some other structures of this formula and put them higher, and DFT didn't calculate them, so one may still be lower."]}, "run_times": {"this_property": ["Our DFT code, r²SCAN+rVV10 single point with Bader charges (27 atoms, 144 k-points): 30 s on 16 vCPUs (AMD EPYC)."]}}